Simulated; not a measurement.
{"formula": "NiPd(NH3)4(C2O4)2·4H2O", "space_group": "I222", "property": "magnetic ground state among collinear orders", "method": {"name": "r²SCAN+U+rVV10 (U = 2.4 eV on Ni)", "program": "dft", "known_error": "On oxides and halides with a U in our tests, it told rightly whether a magnet has a net moment or is an antiferromagnet in 158 of 184, missed measured ordered moments by 0.3 μB on average, and gave an order to 10 of 11 that really have none. Its competing phases and elements may have used any of our builds. Put on one zero, their energies agreed within 0.13 meV per atom in nine of ten, but about one magnetic run in fifty ended in another state."}, "notes": ["The moments are spins alone, and a site's is that within a sphere whose radius is about 0.4 of its atom's shortest bond.", "In our tests on oxides of divalent Mn or Ni, the gap in r²SCAN with a U was mostly too narrow, by up to 1.8 eV."], "caution": "Some of these results are doubtful; see the notes after them.", "values": {"magnetic_order": "ferromagnetic", "kind_of_order_is_decided_in_this_method": false, "net_moment_μB_per_formula_unit": 2.0, "magnetisation_T": 0.062, "site_moments_μB": {"Ni": 1.72}, "list_of_orders": [{"order": "spins opposed in all of the Ni–Ni pairs at 7.07 Å, all at 7.11 Å and half at 9.00 Å", "energy_meV_per_magnetic_atom": -0.4}, {"order": "spins opposed in all of the Ni–Ni pairs at 7.07 Å, none at 7.11 Å and half at 9.00 Å", "energy_meV_per_magnetic_atom": -0.4}, {"order": "parallel spins", "energy_meV_per_magnetic_atom": 0}, {"order": "spins opposed in none of the Ni–Ni pairs at 7.07 Å, none at 7.11 Å and all at 9.00 Å", "energy_meV_per_magnetic_atom": 0.0}]}, "structure": {"cell": {"a": 7.108, "b": 7.07, "c": 14.952}, "sites": [["N", "8k", 0.002, 0.2084, 0.5954], ["H", "8k", 0.001, 0.3605, 0.9454], ["H", "8k", 0.0121, 0.1496, 0.6576], ["H", "8k", 0.1102, 0.4969, 0.1885], ["H", "8k", 0.1166, 0.2905, 0.4059], ["H", "8k", 0.1142, 0.2978, 0.5885], ["Ni", "2a", 0, 0, 0], ["Pd", "2c", 0, 0, 0.5], ["C", "8k", 0.1096, 0.0034, 0.8205], ["O", "4g", 0, 0.2838, 0], ["O", "4j", 0, 0.5, 0.1487], ["O", "8k", 0.1882, 0.0098, 0.7466], ["O", "8k", 0.1891, 0.0023, 0.8966]], "relaxed_in": "r²SCAN+U+rVV10 (U = 2.4 eV on Ni)", "starting_structure": "a calculated one from the Materials Project"}, "ground_state": {"method": "r²SCAN+U+rVV10", "program": "dft", "energy_above_hull_meV_per_atom": 50}, "notes_on_the_results": {"notes": ["By their coarse meshes of k-points, the list's energies can be several meV off.", "The magnetic order is undecided, since the lowest states are too close to rank with confidence. One of them has opposed spins and no net moment, and the values are for another. The spins lie 7.1 Å or more apart and hardly couple, so they would be paramagnetic at all but the lowest temperatures.", "No state is clearly lower than this one, of those found from six collinear starts. The list's distances and energies, per Ni, are from rougher runs with fewer k-points, on the structure relaxed from parallel spins. With the full k-points, and relaxed only where that promised a gain, the best other state lies 0.4 meV per Ni lower. That is so slight that parallel spins are shown by convention. The list leaves out further states, from 0.0 up."]}}